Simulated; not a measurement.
{"formula": "CsMnBr3", "space_group": "P6_3/mmc", "property": "relaxed structure and ground state", "method": {"name": "rev-vdW-DF2", "program": "VASP 6.6.1", "in_general": "The crystal is relaxed with density functional theory in VASP, a plane-wave PAW code, using rev-vdW-DF2, a nonlocal van der Waals functional, with spin. DFT starts from a learned potential's guess (PET-MAD or PET-OMat) where that lies near the starting structure, and from the starting structure too where the guess goes far. A few collinear magnetic orders are tried wherever a moment survives, and the relaxation keeps the starting symmetry unless such an order lowers it. All this is at 0 K, for perfectly ordered crystals, without zero-point energy, spin–orbit coupling or a Hubbard U. VASP gives the energies, forces and stresses, and our own optimiser moves the atoms and the cell, with the stress corrected for the finite cutoff.", "caveats": ["This functional's exchange is a GGA's, which makes a magnetic insulator's gap far too narrow, or closes it. In our test rev-vdW-DF2 gave NiCl₂ 1.0 eV, where HSE06 gave 4.2."]}, "notes": ["This functional's exchange is a GGA's, which makes a magnetic insulator's gap far too narrow, or closes it. In our test rev-vdW-DF2 gave NiCl₂ 1.0 eV, where HSE06 gave 4.2."], "caution": "Some of these results are doubtful; see the notes after them.", "structure": {"cell": {"a": 7.57, "c": 6.366}, "sites": [["Cs", "2c", "1/3", "2/3", 0.25], ["Mn", "2a", 0, 0, 0], ["Br", "6h", 0.8362, 0.6724, 0.25]], "relaxed_in": "rev-vdW-DF2", "starting_structure": "a measured one from the Crystallography Open Database", "before_relaxation": {"space_group": "P6_3/mmc", "cell": {"a": 7.618, "c": 6.519}, "sites": [["Cs", "2c", "1/3", "2/3", 0.25], ["Mn", "2a", 0, 0, 0], ["Br", "6h", 0.847, 0.694, 0.25]]}}, "values": {"volume_Å3_per_atom": 31.59, "density_g_per_cm3": 4.49, "formation_energy_eV_per_atom": -1.28, "band_gap_eV": 1.96, "least_direct_gap_eV": 1.96, "magnetic_order": "antiferromagnetic", "net_spin_moment_μB_per_formula_unit": 0.0, "largest_atomic_spin_moment_μB": 4.33}, "measured": ["Measured at an unlisted temperature: a = 7.618 Å and c = 6.519 Å (Seifert and Dau, Zeitschrift für anorganische und allgemeine Chemie 391, 302, 1972; COD 1532232). The relaxed volume is 3.6% smaller. In the measured cell, the relaxed fractional coordinates put every atom within 0.15 Å of its measured place."], "notes_on_the_results": {"notes": ["Relaxed CsMnBr₃: space group P6_3/mmc, 10 atoms in the primitive cell, 31.59 Å³ per atom, 4.49 g/cm³", "Neighbours: Cs has 12 Br (6 at 3.79 and 6 at 3.88 Å) [CsBr₁₂ anticuboctahedron]. Mn has 6 Br at 2.67 Å [MnBr₆ octahedron]. Br has 2 Mn at 2.67 Å (73° apart) and 4 Cs (2 at 3.79 and 2 at 3.88 Å). The shortest Mn–Mn distance is 3.18 Å.", "Formation energy: −1.280 eV per atom, from bcc Cs (space group Im-3m), antiferromagnetic γ-Mn (space group I4/mmm, not its usual form) and solid Br₂ (space group Cmce).", "Magnetism: antiferromagnetic, with no net moment. Spins are opposed in all of the Mn–Mn pairs at 3.18 Å. The spins form alternating (001) layers, 3.2 Å apart. The moments within atomic spheres, whose radii are about 0.4 of each atom's shortest bond and so grow with it, are Mn ±4.33 μB.", "This is the lowest state found from six collinear starts. On the structure relaxed from parallel spins, rougher runs with fewer k-points give the states these energies in meV per Mn, by the share of Mn–Mn pairs that are opposed: all at 3.22 Å and 2/3 at 7.57 Å, −60; this order (all at 3.22 Å and none at 7.57 Å), −59; half at 3.22 Å and 2/3 at 7.57 Å, −33; half at 3.22 Å and none at 7.57 Å, −31; parallel, 0. With each relaxed and with the full k-points, this state lies 62 meV per Mn below parallel spins. The order that is lowest in the list has no final run to set against this one, so the pattern of the opposed spins is in doubt. The list leaves out further states, from −3.9 up.", "Band gap (rev-vdW-DF2): 1.96 eV, direct, at A. The valence bands are as high at a point near k = (0.17, 0, 0.33), to within 0.01 eV. Here k is in the reciprocal axes of the conventional cell."], "on_the_method": {"caveats": ["The order that is lowest in the list has no final run to set against this one, so the pattern of the opposed spins is in doubt."]}}, "run_times": {"this_calculation": ["VASP, rev-vdW-DF2 single point, 7 runs (10 atoms, spin-polarised): from 55 s (36 k-points, light settings) to 2.5 min (96 k-points) on 16 vCPUs, summing to 11 min.", "VASP, rev-vdW-DF2 single point, 4 runs (20 atoms, spin-polarised, light settings): from 58 s (18 k-points) to 4.5 min (32 k-points) on 32 vCPUs, summing to 11 min.", "The learned potential PET-OMat, finite-difference Hessian to precondition DFT's relaxation, 3 runs (10 atoms): 8 to 9 s each on 4 vCPUs (Intel Xeon), summing to 26 s.", "VASP, rev-vdW-DF2 relaxation, 3 runs (10 atoms, spin-polarised): from 3.4 min (3×3×3 k-mesh, 3 steps) to 4.5 min (3×3×3 k-mesh, 4 steps) on 16 vCPUs, summing to 12 min.", "VASP, rev-vdW-DF2 single point with band energies (10 atoms, 80 k-points, bands at 107 k-points, spin-polarised): 6.4 min on 16 vCPUs (AMD EPYC).", "Together these used 14 vCPU-hours."]}}